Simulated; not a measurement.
{"property": "hyperfine couplings of a paramagnetic defect, as ESR and ENDOR would see them", "host": "Hf₀.₅Zr₀.₅O₂ in hafnia's polar orthorhombic form, with Hf and Zr in alternate (001) planes", "formula": "HfZrO4", "defect": "Al on a site of Hf next to F on a site of O", "symbol": "Al_Hf–F_O", "charge": 1, "spin_S": "1/2", "lies_on": "site 2 of O's 4 kinds (2 Hf and 1 Zr at a mean 2.11 Å in the crystal)", "method": "Every coupling is calculated by DFT, and not measured, in the plane-wave PAW program VASP 6.6.1 (a patched build), with the tensors as in Szász, Hornos, Marsman and Gali (Phys. Rev. B 88, 075202). Each is under its method's name: the screened hybrid HSE06; DD-PBE0, an unscreened hybrid with a share of 1/ε∞ = 0.205 of exact exchange (with ε∞ from r²SCAN in our DFT code); the meta-GGA r²SCAN; or the GGA PBEsol. With less exact exchange a trapped carrier tends to spread further. The cell has 144 sites, on r²SCAN's lattice from our DFT code, with the Γ point alone, a cutoff of 400 eV and the PAW files Al_GW, F, Hf_sv, O and Zr_sv_GW. The starting structure and the spin came from an earlier search over sites, shapes and spins, in r²SCAN and HSE06 in our DFT code. HSE06 relaxed it at that spin, aiming at forces under 0.05 eV/Å. Each method was then made self-consistent at that one structure and spin, from HSE06's orbitals. The contact term includes VASP's perturbative term for the core's polarisation at F and O, which VASP finds with a GGA's potential in every method. It leaves out the frozen core's polarisation at Al, Hf and Zr. No quadrupole coupling is given for Hf, as the field gradient there depends too much on the PAW file or on spin–orbit coupling. The calculation is scalar-relativistic, with no spin–orbit coupling, and so has no g shift and no orbital term. It has no vibrations either. Nuclear spins, moments and abundances are from EasySpin's table, after Stone (IAEA INDC(NDS)-0658 and 0650).", "lab_check": "For nuclei other than transition-metal guests' own, the method passed its check against 73 measured couplings of 45 centres: HSE06's median error in a coupling's size was 7%, with 65 within 30%. DD-PBE0's was 7%, r²SCAN's 10% and PBEsol's 19%. HSE06's median error in 16 measured quadrupole couplings' sizes was 8%, and 58 of 71 centres had the point group of their source's model. Signs weren't checked, and many of the measured values were read from abstracts or from others' tables. Another 8 measured centres have no finished calculation.", "known_error": "In tests in HSE06 on a few centres, the largest coupling of the atom with the most spin changed by up to 7% in a cell twice as large (5 centres, in SiC, AlN, Si₃N₄ and HfO₂), by up to 3% with a higher cutoff and finer grids (9 centres), and by under 1% when relaxed further (10). In the first two of those tests, weaker couplings changed by up to 11% and 6%. All of those were at the Γ point. For five more centres in smaller cells of InGaZnO₄, In₂O₃ and ZnO, three of them at a mean-value point, the higher cutoff and finer grids changed none by over 4%. In narrower gaps the spin reaches further, and the errors are larger: for Se⁺ in Si, in PBEsol, 512 sites on a mesh changed the nearest Si's coupling by about 20%, and a weaker one by over a factor of two. Each PAW file was tested on a few small radicals or free ions, against all-electron X2C in PySCF in the same functional, with the coupling's operator by our own code. Each isotope below has VASP's error in a for the worst test with s-like spin, and for the worst with pure p or d spin, whose a comes from polarisation alone, where there was such a test. Those errors are percentages of the all-electron HSE06 value, and a positive one lies on the side away from zero. With p or d spin, much of r²SCAN's and PBEsol's difference from HSE06 in a is this error in the core's treatment, so b and the atoms' spins compare the functionals more fairly. The field gradients weren't tested in that way. Quadrupole couplings of B, Zn, Ga, Ge and In may be somewhat off. Searching 61 defects again, with three times the random moves, found a lower state at 7 of their 183 stable charges (4%).", "definitions": "Couplings are for H = S·A·I, with the state's whole spin S, and include the sign of the isotope's magnetic moment. The isotropic part a is the contact term. The axial part b is half of the dipolar principal value of largest size, so an axial tensor has a + 2b along its axis and a − b across it. At g = 2, 28.0 MHz splits a line by 1 mT. Vzz is the electric field gradient's principal value of largest size, and η is |Vxx − Vyy|/|Vzz|. In the methods other than HSE06, b and Vzz are from the principal values whose axes lie nearest to HSE06's. An atom's spin is the net spin, in electrons, of all the space that is nearer to it than to any other atom, so a vacancy's is shared among its neighbours. The parts by angular momentum are those within its PAW sphere, which misses much of a diffuse orbital and can take in some of a neighbour's. Places are in Å from the defect's middle. They and the axes are in the Cartesian frame of the primitive cell below. A small v is a vacancy.", "notes": ["The search met a lower state, at this charge or another, in which the host had rearranged further or another defect had formed. That state wasn't taken as a start.", "The quadrupole coupling of Al may be somewhat too small, through its PAW file.", "A small a of Zr is rough, and wasn't used in finding the point group. The couplings were calculated with VASP's fine grid doubled. "], "structure_in_HSE06": {"in_words": "One Al lies 0.34 Å from a 7-fold site of Hf, with 5 O at 1.84 to 1.96 Å. One F lies on a 3-fold site of O, with 1 Hf at 2.08 Å, 1 Zr at 2.21 Å, 1 Al at 2.42 Å and 4 O at 2.47 to 2.67 Å. Those two atoms are 2.42 Å apart.", "atoms_as_element_x_y_z_spin": ["Al -0.88 -0.65 0.52 -0.01", "F 0.88 0.65 -0.52 0.00", "O -2.25 -1.46 1.43 0.00", "O -0.40 0.55 1.88 0.04", "O 0.31 -1.81 1.53 0.00", "O -0.01 -1.62 -0.92 0.00", "O -1.72 0.87 -0.41 0.88", "Hf 1.76 2.35 0.29 0.00", "Zr 1.36 -0.50 -2.35 0.00", "O -2.67 -1.56 -1.10 0.04", "O 3.41 1.23 -0.48 0.00", "O 0.10 3.16 -0.99 0.01", "O 2.69 -1.45 -1.02 0.00", "O -0.38 0.55 -3.06 0.00", "O 2.22 1.22 -3.03 0.00", "O 2.22 1.24 2.02 0.00"]}, "spin_on_all_atoms_by_element": {"HSE06": {"Al": -0.01, "F": 0.0, "Hf": -0.01, "O": 1.03, "Zr": -0.01}, "DD-PBE0": {"Al": -0.01, "F": 0.0, "Hf": -0.01, "O": 1.02, "Zr": -0.01}, "r²SCAN": {"Al": -0.01, "F": 0.01, "Hf": -0.01, "O": 1.03, "Zr": -0.02}, "PBEsol": {"Al": -0.01, "F": 0.01, "Hf": -0.01, "O": 1.03, "Zr": -0.02}}, "isotopes": {"¹⁹F": {"I": "1/2", "γ/2π_MHz/T": 40.078, "natural_abundance_percent": 100.0, "tests_on_radicals": {"with s-like spin": {"all_electron_a_in_HSE06_MHz": 999, "VASP's_error_percent": {"HSE06": -1, "r²SCAN": 7, "PBEsol": 0}}, "with pure p spin": {"all_electron_a_in_HSE06_MHz": 153, "VASP's_error_percent": {"HSE06": 32, "r²SCAN": 205, "PBEsol": 59}}, "VASP's_error_in_b_in_HSE06_percent": 1}}, "²⁷Al": {"I": "5/2", "γ/2π_MHz/T": 11.103, "Q_barn": 0.1466, "natural_abundance_percent": 100.0, "tests_on_radicals": {"with s-like spin": {"all_electron_a_in_HSE06_MHz": 640, "VASP's_error_percent": {"HSE06": -1, "r²SCAN": -5, "PBEsol": 0}}, "with pure p spin": {"all_electron_a_in_HSE06_MHz": -118, "VASP's_error_percent": {"HSE06": 4, "r²SCAN": 11, "PBEsol": -4}}, "VASP's_error_in_b_in_HSE06_percent": 0}}, "¹⁷O": {"I": "5/2", "γ/2π_MHz/T": -5.774, "Q_barn": -0.0256, "natural_abundance_percent": 0.038, "tests_on_radicals": {"with s-like spin": {"all_electron_a_in_HSE06_MHz": -275, "VASP's_error_percent": {"HSE06": 3, "r²SCAN": 15, "PBEsol": 6}}, "with pure p spin": {"all_electron_a_in_HSE06_MHz": -58.8, "VASP's_error_percent": {"HSE06": 5, "r²SCAN": 69, "PBEsol": 19}}, "VASP's_error_in_b_in_HSE06_percent": 2}}, "¹⁷⁷Hf": {"I": "7/2", "γ/2π_MHz/T": 1.728, "Q_barn": 3.37, "natural_abundance_percent": 18.6, "tests_on_radicals": {"with pure d spin": "none", "with s-like spin": {"all_electron_a_in_HSE06_MHz": 511, "VASP's_error_percent": {"HSE06": 10, "r²SCAN": 10, "PBEsol": 12}}, "VASP's_error_in_b_in_HSE06_percent": -7}}, "⁹¹Zr": {"I": "5/2", "γ/2π_MHz/T": -3.975, "Q_barn": -0.176, "natural_abundance_percent": 11.22, "tests_on_radicals": {"with pure d spin": {"all_electron_a_in_HSE06_MHz": 241, "VASP's_error_percent": {"HSE06": 16, "r²SCAN": 58}}, "with s-like spin": {"all_electron_a_in_HSE06_MHz": -255, "VASP's_error_percent": {"HSE06": -12, "r²SCAN": -9, "PBEsol": -10}}, "VASP's_error_in_b_in_HSE06_percent": 0}}}, "about_the_shells": "No symmetry was imposed on the runs. The approximate point group has those of the crystal's operations that keep the nearby atoms within 0.07 Å (0.2 Å in a flexible network, if its bonds match), and the main spins and their couplings within 15%, in HSE06 or on a mesh if one was run. Spins and tensors are averaged over it, since the supercell and its k-point often have less symmetry than the defect. Where they split like nuclei by more than that, the group found is too low. A shell is the nuclei of one element that lie about as far from the defect's middle and whose principal values match within about 5% of the largest, by symmetry or by chance. Its values are their mean, and its place, neighbours and axis are those of one of them. Only the defect's own atoms, those with the most spin and the most strongly coupled are given, and none that lies nearly as close to the defect's image in the next cell. The values are for one frozen structure, whose spin can be gathered on fewer atoms than ESR finds. A real centre that hops or tunnels between like distortions shows their average, and one on another of the host's sites may differ.", "approximate_point_group": "C1", "shells": [{"nucleus": "¹⁹F", "count": 1, "role": "the defect's own", "place_Å": "0.88 0.65 -0.52", "from_the_nearest_atom_with_the_most_spin_Å": 2.61, "neighbours": "1 Hf at 2.08 Å and 1 Zr at 2.21 Å", "spin_on_each_atom": {"HSE06": 0.004, "DD-PBE0": 0.004, "r²SCAN": 0.005, "PBEsol": 0.005}, "spin_in_its_sphere_in_HSE06": {"p": 0.004}, "isotropic_a_MHz": {"HSE06": 3.68, "DD-PBE0": 2.56, "r²SCAN": 1.38, "PBEsol": -5.02}, "core's_part_of_a_in_HSE06_MHz": -6.41, "axial_b_MHz": {"HSE06": 12.7, "DD-PBE0": 13.0, "r²SCAN": 13.7, "PBEsol": 13.3}, "principal_values_in_HSE06_MHz": [29.1, -9.16, -8.94], "axis_of_b_in_HSE06": "0.98 -0.17 -0.05"}, {"nucleus": "²⁷Al", "count": 1, "role": "the defect's own", "place_Å": "-0.88 -0.65 0.52", "from_the_nearest_atom_with_the_most_spin_Å": 1.96, "neighbours": "5 O at 1.84 to 1.96 Å", "spin_on_each_atom": {"HSE06": -0.008, "DD-PBE0": -0.008, "r²SCAN": -0.009, "PBEsol": -0.007}, "spin_in_its_sphere_in_HSE06": {"s": -0.003, "p": -0.005, "d": -0.001}, "isotropic_a_MHz": {"HSE06": -24.4, "DD-PBE0": -24.0, "r²SCAN": -24.2, "PBEsol": -22.8}, "axial_b_MHz": {"HSE06": 0.93, "DD-PBE0": 0.93, "r²SCAN": 0.76, "PBEsol": 0.69}, "principal_values_in_HSE06_MHz": [-25.4, -25.2, -22.5], "axis_of_b_in_HSE06": "-0.44 0.81 -0.39", "quadrupole_coupling_eQVzz/h_MHz": {"HSE06": 3.93, "DD-PBE0": 3.95, "r²SCAN": 3.9, "PBEsol": 4.29}, "η_in_HSE06": 0.99}, {"nucleus": "¹⁷O", "count": 1, "role": "the one with the most spin in HSE06", "place_Å": "-1.72 0.87 -0.41", "neighbours": "1 Al at 1.96 Å, 1 Zr at 2.43 Å and 1 Hf at 2.46 Å", "spin_on_each_atom": {"HSE06": 0.883, "DD-PBE0": 0.866, "r²SCAN": 0.822, "PBEsol": 0.677}, "spin_in_its_sphere_in_HSE06": {"s": 0.013, "p": 0.705}, "isotropic_a_MHz": {"HSE06": -53.9, "DD-PBE0": -50.0, "r²SCAN": -104, "PBEsol": -29.4}, "core's_part_of_a_in_HSE06_MHz": 112, "axial_b_MHz": {"HSE06": -130, "DD-PBE0": -128, "r²SCAN": -123, "PBEsol": -99.4}, "principal_values_in_HSE06_MHz": [-315, 76.6, 76.4], "axis_of_b_in_HSE06": "0.66 0.57 0.49", "quadrupole_coupling_eQVzz/h_MHz": {"HSE06": -14.3, "DD-PBE0": -14.0, "r²SCAN": -13.1, "PBEsol": -9.79}, "η_in_HSE06": 0.29}, {"nucleus": "¹⁷O", "count": 1, "place_Å": "-2.67 -1.56 -1.10", "from_the_nearest_atom_with_the_most_spin_Å": 2.7, "neighbours": "2 Zr at 2.04 to 2.16 Å and 1 Hf at 2.05 Å", "spin_on_each_atom": {"HSE06": 0.039, "DD-PBE0": 0.043, "r²SCAN": 0.051, "PBEsol": 0.064}, "spin_in_its_sphere_in_HSE06": {"s": 0.002, "p": 0.035}, "isotropic_a_MHz": {"HSE06": -12.2, "DD-PBE0": -11.9, "r²SCAN": -14.5, "PBEsol": -8.96}, "core's_part_of_a_in_HSE06_MHz": 5.62, "axial_b_MHz": {"HSE06": -7.05, "DD-PBE0": -7.61, "r²SCAN": -8.76, "PBEsol": -10.3}, "principal_values_in_HSE06_MHz": [-26.3, -5.17, -5.06], "axis_of_b_in_HSE06": "0.45 0.86 0.23", "quadrupole_coupling_eQVzz/h_MHz": {"HSE06": -1.42, "DD-PBE0": -1.5, "r²SCAN": -1.66, "PBEsol": -1.75}, "η_in_HSE06": 0.38}, {"nucleus": "¹⁷O", "count": 1, "place_Å": "-0.40 0.55 1.88", "from_the_nearest_atom_with_the_most_spin_Å": 2.65, "neighbours": "1 Al at 1.88 Å and 2 Zr at 2.05 to 2.22 Å", "spin_on_each_atom": {"HSE06": 0.035, "DD-PBE0": 0.039, "r²SCAN": 0.048, "PBEsol": 0.064}, "spin_in_its_sphere_in_HSE06": {"s": 0.001, "p": 0.031}, "isotropic_a_MHz": {"HSE06": -7.56, "DD-PBE0": -7.25, "r²SCAN": -9.75, "PBEsol": -4.85}, "core's_part_of_a_in_HSE06_MHz": 5.09, "axial_b_MHz": {"HSE06": -6.35, "DD-PBE0": -6.9, "r²SCAN": -8.25, "PBEsol": -10.1}, "principal_values_in_HSE06_MHz": [-20.3, -1.34, -1.08], "axis_of_b_in_HSE06": "0.31 -0.35 0.89", "quadrupole_coupling_eQVzz/h_MHz": {"HSE06": 2.07, "DD-PBE0": 2.05, "r²SCAN": 1.99, "PBEsol": 1.93}, "η_in_HSE06": 0.94}, {"nucleus": "¹⁷O", "count": 1, "place_Å": "-4.42 0.56 -0.48", "from_the_nearest_atom_with_the_most_spin_Å": 2.72, "neighbours": "2 Hf at 2.01 to 2.20 Å and 1 Zr at 2.16 Å", "spin_on_each_atom": {"HSE06": 0.03, "DD-PBE0": 0.034, "r²SCAN": 0.042, "PBEsol": 0.059}, "spin_in_its_sphere_in_HSE06": {"s": 0.001, "p": 0.028}, "isotropic_a_MHz": {"HSE06": -5.52, "DD-PBE0": -5.2, "r²SCAN": -7.33, "PBEsol": -3.8}, "core's_part_of_a_in_HSE06_MHz": 4.62, "axial_b_MHz": {"HSE06": -5.75, "DD-PBE0": -6.23, "r²SCAN": -7.46, "PBEsol": -9.6}, "principal_values_in_HSE06_MHz": [-17.0, 0.27, 0.19], "axis_of_b_in_HSE06": "1.00 -0.08 0.00", "quadrupole_coupling_eQVzz/h_MHz": {"HSE06": 1.72, "DD-PBE0": 1.68, "r²SCAN": 1.57, "PBEsol": 1.43}, "η_in_HSE06": 0.5}, {"nucleus": "¹⁷⁷Hf", "count": 1, "place_Å": "-3.64 2.23 0.32", "from_the_nearest_atom_with_the_most_spin_Å": 2.46, "neighbours": "7 O at 2.01 to 2.46 Å", "spin_on_each_atom": {"HSE06": -0.007, "DD-PBE0": -0.007, "r²SCAN": -0.008, "PBEsol": -0.007}, "spin_in_its_sphere_in_HSE06": {"p": -0.001, "d": -0.006}, "isotropic_a_MHz": {"HSE06": -8.6, "DD-PBE0": -8.45, "r²SCAN": -9.03, "PBEsol": -8.93}, "axial_b_MHz": {"HSE06": -0.62, "DD-PBE0": -0.6, "r²SCAN": -0.68, "PBEsol": -0.51}, "principal_values_in_HSE06_MHz": [-9.84, -8.16, -7.79], "axis_of_b_in_HSE06": "0.75 -0.56 -0.35"}, {"nucleus": "⁹¹Zr", "count": 1, "place_Å": "-1.23 2.23 -2.36", "from_the_nearest_atom_with_the_most_spin_Å": 2.43, "neighbours": "7 O at 2.02 to 2.43 Å", "spin_on_each_atom": {"HSE06": -0.008, "DD-PBE0": -0.008, "r²SCAN": -0.009, "PBEsol": -0.008}, "spin_in_its_sphere_in_HSE06": {"s": -0.001, "p": -0.001, "d": -0.005}, "isotropic_a_MHz": {"HSE06": 7.68, "DD-PBE0": 7.68, "r²SCAN": 7.49, "PBEsol": 6.74}, "axial_b_MHz": {"HSE06": 0.37, "DD-PBE0": 0.35, "r²SCAN": 0.46, "PBEsol": 0.34}, "principal_values_in_HSE06_MHz": [8.42, 7.53, 7.1], "axis_of_b_in_HSE06": "-0.04 -0.69 0.72", "quadrupole_coupling_eQVzz/h_MHz": {"HSE06": -51.8, "DD-PBE0": -51.3, "r²SCAN": -49.2, "PBEsol": -46.0}, "η_in_HSE06": 0.22}], "agreement_between_methods": {"about": "Each is against HSE06. The overlap is 1 − Σ|s − s′|/Σ(|s| + |s′|) over all atoms, and is 1 where their spins are the same. The counts and the mean are over the shells above that have a principal value of 5 MHz or more in HSE06, and the mean is of the changes' sizes, in the principal value whose axis lies nearest to that of HSE06's largest. DD-PBE0 has nearly HSE06's share of exact exchange in this host, so their agreement is little test.", "DD-PBE0": {"overlap_of_the_atoms'_spins": 0.98, "shells_with_the_same_sign_of_a": "8 of 8", "same_strongest_shell": true, "mean_change_in_the_largest_principal_value_percent": 2}, "r²SCAN": {"overlap_of_the_atoms'_spins": 0.94, "shells_with_the_same_sign_of_a": "8 of 8", "same_strongest_shell": true, "mean_change_in_the_largest_principal_value_percent": 13}, "PBEsol": {"overlap_of_the_atoms'_spins": 0.8, "shells_with_the_same_sign_of_a": "7 of 8", "same_strongest_shell": true, "mean_change_in_the_largest_principal_value_percent": 18}}, "host_crystal": {"space_group": "Pc", "primitive_cell_Å": ["0.0000 5.0511 0.0000", "-0.0077 0.0000 5.0781", "5.2654 0.0000 -0.0080"], "supercell_matrix": [[-2, 1, -1], [1, -2, -1], [-1, -2, 1]], "nearest_image_Å": 12.5}, "run_times": ["a rough start in PBEsol or PBEsol+U, an HSE06 relaxation, and the couplings in HSE06 and then in the three other methods, in VASP (144 atoms): 15,929 s on 16 vCPUs (AMD EPYC)."]}